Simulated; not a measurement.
{"formula": "AgNpCl6", "space_group": "R-3", "property": "refractive index and optical absorption", "method": {"name": "r²SCAN+rVV10 by independent particles, moved to HSE06's gap, without excitons, local fields, phonons or spin–orbit coupling", "program": "dft", "known_error": "In our test on PbTe, whose gap spin–orbit coupling nearly closes, this method falsely made it a solar cell of 28% efficiency."}, "notes": ["Spin–orbit coupling, which is left out, splits a partly filled f shell, and may change the gap and this spectrum markedly.", "The onsets share the error of HSE06's gap. We have no test on such magnets, and in our tests on four magnetic dioxides of actinides HSE06 missed the measured gap by 0.3 eV on average.", "Coordinates of k are in the reciprocal axes of the conventional cell.", "The remaining notes are on the crystal's structure and ground state.", "A partly filled 5f shell has several states in r²SCAN, and a calculation can end in one that is up to 0.1 eV per atom above the lowest, with another gap and another ranking of the magnetic orders.", "The ground state's moments on neptunium are the spins alone, without the orbital moments that spin–orbit coupling brings. The real moments on neptunium, and their order, may be quite different, or they may vanish.", "r²SCAN puts the filled 5f levels of neptunium too high and the empty ones too low, so the real gap may be much wider than r²SCAN's, as it was by 1.5 to 2 eV in our tests of three dioxides.", "With spin–orbit coupling a gap in r²SCAN+rVV10 is usually too narrow, so it needn't be nearer the real one than the gap without.", "r²SCAN+rVV10 can choose the wrong magnetic order, or give one to a crystal that really has none."], "caution": "Some of these results are doubtful; see the notes after them.", "values": {"refractive_index_at_long_wavelengths": 2.27, "electronic_permittivity": 5.17, "refractive_index_at_589_nm": 2.29, "refractive_index_at_589_nm_by_polarisation": {"across c": 2.2, "along c": 2.47}, "birefringence_at_long_wavelengths": 0.029, "birefringence_at_589_nm": 0.272, "abbe_number": null, "onset_of_direct_absorption_at_1_per_μm_eV": 1.66, "onset_above_band_gap_eV": 0.0, "onset_of_direct_absorption_at_10_per_μm_eV": 1.75, "direct_absorption_at_589_nm_per_μm": 15, "efficiency_of_an_ideal_solar_cell_0.5_μm_thick_by_direct_absorption_percent": 29.6}, "structure": {"cell": {"a": 6.361, "c": 17.981}, "sites": [["Ag", "3a", 0, 0, 0], ["Np", "3b", 0, 0, 0.5], ["Cl", "18f", -0.0104, 0.3172, 0.5823]], "relaxed_in": "r²SCAN+rVV10", "starting_structure": "a calculated one from the Open Quantum Materials Database"}, "ground_state": {"method": "r²SCAN+rVV10", "program": "dft", "energy_above_hull_meV_per_atom": 7, "magnetic_order": "ferromagnetic", "kind_of_order_is_decided_in_this_method": false}, "notes_on_the_results": {"notes": ["Spin–orbit coupling takes much of r²SCAN+rVV10's gap, so this spectrum, which lacks it, may be far from the real one.", "Every transition is moved up by 1.08 eV, which makes the least direct gap 1.66 eV, as in HSE06. That is also its band gap.", "The transition across r²SCAN+rVV10's least direct gap, at the zone-boundary point k = (0.5, 0, 0.5), is forbidden or nearly so: its Kane energy 2|p|²/m is under 0.01 eV. No transition at that point up to 3.0 eV higher has a mean Kane energy of 1 eV. But absorption is strong just above that gap, so the transition across the least direct gap doesn't describe the edge.", "Up to 9 eV, the mean ε₂, smoothed by 0.1 eV, has peaks of 3.9 at 1.9 eV, 3.7 at 3.5 eV, 2.6 at 6.0 eV and 2.6 at 8.0 eV.", "Light of 589 nm lies above the direct gap, so the index there is the real part of a complex one, which we haven't tested and which can change fast with the wavelength. The mean index doesn't rise from 656 nm to 486, where it is 2.80 and 1.94, so it has no Abbe number.", "Sunlight (AM1.5G) offers 23.6 mA/cm² above the band gap of 1.66 eV, of which a film 500 nm thick on a mirror, with no reflection at its front, absorbs 23.6. With only the radiative loss of a perfect absorber with that gap, a film's efficiency would be 29.6%. That is as uncertain as the absorption near the edge.", "The shift exceeds the gap that it corrects, so the strength of the absorption near the edge is uncertain. Where that absorption is strong, the index is uncertain too, even at long wavelengths. In a magnet one shift for all transitions is crude, and those within an ion's own shell, which colour many such crystals, are missing. With Np, spin–orbit coupling could lower the edge by anything from almost nothing to about 1.2 eV, and no value from this spectrum is corrected for that. If p, d or f levels of Np form a band edge, spin–orbit coupling mixes them, which can brighten a weak or forbidden transition, though not one that parity forbids. r²SCAN+rVV10 misplaces the f levels of Np, so the transitions from or to them are unreliable.", "The remaining notes are on the crystal's structure and ground state.", "The magnetic order is undecided, since the lowest states are too close to rank with confidence.", "The gap depends on the order: in r²SCAN+rVV10 and on the same k-points, another state, with opposed spins and no net moment, has a gap that is 0.10 eV wider."]}, "run_times": {"this_property": ["HSE06 single point with band energies, 2 runs (8 atoms, 50 k-points, bands at 3 k-points, spin-polarised): 2.4 to 10 min each on 16 vCPUs (Intel Xeon).", "PBEsol+U single point, 2 runs (8 atoms, 16 k-points, spin-polarised): 5 to 7 s each on 4 vCPUs (Intel Xeon).", "PBEsol+U search for the lowest filling of the orbitals (8 atoms, 16 k-points, spin-polarised, light settings): 4.4 min on 4 vCPUs (Intel Xeon).", "r²SCAN+rVV10 single point with independent-particle optics, 2 runs (8 atoms, 6×6×6 k-mesh, spin-polarised): 31 s (1 k-point for the optics, 25 empty bands) and 7.9 min (51 empty bands, k·p interpolation between the k-points) on 16 vCPUs (Intel Xeon).", "Together these used 5.9 vCPU-hours."]}}